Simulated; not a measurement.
{"title": "Selective deposition: binding and first reactions of Mo(CO)₆ [hexacarbonylmolybdenum] on bare TiN(100)", "notation": "A star marks what is bound to the surface. CO is carbonyl.", "series": [{"series": "Selective deposition: Mo(CO)₆ [hexacarbonylmolybdenum] on each surface", "what_changes": "the surface"}, {"series": "Selective deposition: each precursor on bare TiN(100)", "what_changes": "the precursor"}], "method": {"slab": "The slab was cut from the bulk crystal, with 4 atomic layers. The lowest 2 are held at the bulk's places. For this record DFT relaxed all but the 52 held atoms of the slab's 104 (Ti₅₂N₅₂), in a periodic cell of 10.77 by 10.77 Å at 90° (1.16 nm²) that is 27.5 Å high.", "dft": "Plane-wave PAW DFT, with a cutoff of 540 eV (around which the plane waves fade out), a 3×3 mesh of k-points centred on Γ, Gaussian smearing of 0.2 eV and a dipole correction. Each gas is one molecule in a box, at the same cutoff. Structures were converged on r²SCAN+rVV10's own forces, to 0.03 eV/Å unless a doubt says otherwise, by our optimiser, in which a learned potential only chooses the next point. Each energy is then a single point with a search for lower electronic states, magnetic ones included. The values in optB88-vdW, rev-vdW-DF2 and RPBE are such single points on r²SCAN+rVV10's structures, and not those methods' own minima or saddles. RPBE has no dispersion term, so can put a state that dispersion binds, as it does a large adsorbed molecule, far too high.", "search_for_poses": "Poses of the whole molecule were proposed by the learned potential PET-MAD-S 1.6.0 and another learned potential, from 240 starts and by brief heating. DFT relaxed 6 of the lowest. The bound state is the lowest that stayed whole, of those and of the reactions' own starts, and a lower one may exist.", "search_for_reactions": "The sorts of reaction were chosen by rule, from the molecule's groups and the face's sites. Each was searched with the potential PET-MAD (PET-MAD-S 1.6, learned from r²SCAN without spin), with D3(BJ) added, from many docked starts at a few sites of each kind and from the lowest poses, by climbing from half-made bonds and by driving them. DFT followed the likeliest paths of the likeliest sorts, going by their tops and by how firmly their products are held. A product is its own path's, where one was joined, and a lower one may lie at another site. A saddle has a negative curvature in DFT, and was followed down on both sides unless its outcome says otherwise. No barrier was searched for between the gas, the bound state and a path's own start. A lower path, or another reaction altogether, may exist.", "warnings": "The optimiser's points go through the program's interface for dynamics, which can warn of a trajectory's energy whenever the search jumps to an unrelated structure. A real change of electronic state at a given structure shows against its single point, and is then listed as a doubt.", "states": "All of these are r²SCAN+rVV10's, unless a key names another method. An atom's number is its place in the cell, and a bonded neighbour is any atom within about 1.3 times the sum of the covalent radii, which at a saddle can be a mere contact. Energies count from the surface before the step, with any arriving gas far away. An imaginary wavenumber is from DFT's curvature along a direction that the optimiser's model gave, so its size is a lower limit. Where a molecule has no bound empty level, its LUMO is a state of its box. A d band's centre is taken from 10 eV below the Fermi level to 5 eV above. The dipole is the whole cell's, and is positive where its positive end is on top. Lists of vibrations hold the other atoms still, and so can give a smaller imaginary one. Positions are those of the molecule and the atoms that hold it, with the vacuum along +z."}, "known_errors": ["This method's transition states missed our check against measurements: r²SCAN+rVV10 put 18 of 19, mostly of small molecules on silicon and metals, lower against the gas than experiments do, and was off by 0.38 eV on average (76% of their mean size, or 3.7 decades in a rate at 250 °C), and rev-vdW-DF2 by 0.30 eV (59%). A second check judged r²SCAN+rVV10's mean errors by pass marks that we fixed beforehand. Its measurements are mostly of small molecules, and its desorptions mostly of weakly bound ones, near 200 K. The 55 free-energy barriers to desorption from metals were 22% off, mostly too high, which passes, but is no better than guessing one value for all (rev-vdW-DF2 was 30% off, mostly too low, and misses). Without Au and Ag r²SCAN+rVV10's error is 32%, which would miss. The 31 on bare oxides and graphite were 18% off, which passes (rev-vdW-DF2 was 29% off, and misses). The 20 prefactors of desorption were 1.5 decades off, mostly too high, which only just passes, but is no better than guessing one value for all. The 16 free-energy barriers to a first reaction on metals were 26% off, mostly too low, which misses (rev-vdW-DF2 was 26% off, mostly too low, and misses). The 14 free-energy barriers to a layer's decomposition on metals were 51% off, mostly too high, which misses, and is no better than guessing one value for all (rev-vdW-DF2 was 50% off, and misses). The worst was four times too high, in a perfect layer that left its fragments no free site, and 3 more layers gave no value. The 10 chances that a precursor reacts at a collision were 4.2 decades off, too high in 8, which misses, and is no better than guessing one value for all (rev-vdW-DF2 was 4.0 decades off, too high in 8, and misses). About half of those references are our estimates from the dose that saturates a face, whereas the calculation is for its best site. The 12 chances that H₂ or CH₄ reacts at a collision with a metal were 1.6 decades off, too high in 12, which passes (rev-vdW-DF2 was 1.0 decades off, too high in 10, and passes). The 43 full layers' densities were 27% off, which misses. On metals the outcome was right for 42 of 43 molecules that react on heating, and 18 of 27 that leave whole, which misses. Another 5 of its slowest cases hadn't ended. No rate was checked for a precursor of Mo, Ru or Hf, on a native oxide, or for any precursor on a layer.", "In r²SCAN+rVV10, 39 bound states moved by 0.02 eV on average (1% of the binding), and by 0.2 eV at most. The tops of 34 fastest reactions moved by 0.11 eV (11% of the barrier): four were lower by 0.1 to 0.5 eV, and three were higher, the worst by 0.8 and 1.2 eV. Once a slower reaction's top fell by 0.5 eV, which made it the fastest. Both searches share their potentials and their rules for sites, so they can miss the same path.", "Outside the rates, energies are electronic ones, extrapolated to no smearing, with no zero-point, thermal or entropy terms and no spin–orbit coupling. They hold for this slab and coverage, and the slab's size wasn't varied for this case.", "The face is one ideal slab, without steps, defects or impurities other than any that its description names, and it carries one such molecule in each cell.", "These are calculated steps on ideal slabs, and no forecast of whether or where a film grows, even where the methods agree. A rule that we built on such steps called 22 of 50 published cases of selective deposition rightly (44%), where always saying “no selectivity” gets 25."], "binding": {"value": {"quantity": "adsorption energy, which is negative where it binds. With its sign turned it's the barrier to desorption, if none lies in the way of adsorption", "eV": {"r²SCAN+rVV10": -1.66, "optB88-vdW": -1.33, "rev-vdW-DF2": -1.1, "RPBE": 0.8}, "agreement": "The slab's 3 methods with dispersion agree on the sign, and span 0.56 eV, or 34% of r²SCAN+rVV10's value. RPBE, without dispersion, has the opposite sign to r²SCAN+rVV10."}, "relaxed_poses_above_the_lowest_in_r²SCAN+rVV10_eV": "0.00, 0.00, 0.00, 0.00, 0.22 (it reacted), 0.25 (it reacted). These are the relaxations' own energies, before any search for a lower magnetic state.", "held_by": "2 bonds between its C and the face's Ti and 4 bonds between its O and the face's Ti", "shortest_distances_Å": {"its C to the face's Ti": 2.12, "its O to the face's Ti": 2.11}, "its_most_stretched_bond": "Mo–C, by 9%", "states": {"the surface alone": {"bonded_neighbours_Å": {"Ti81": "N68 2.00, N103 2.12, N94 2.12, N98 2.12, N102 2.12", "Ti89": "N76 2.00, N98 2.12, N102 2.12, N101 2.12, N97 2.12"}, "bader_charges_e": {"Ti81": 1.84, "Ti89": 1.84}, "work_function_eV": 2.79, "d_band_centres_from_the_fermi_level_eV": {"Ti81": 0.6, "Ti89": 0.6}, "dipole_e_Å": -0.14}, "the free molecule": {"bonded_neighbours_Å": {"Mo105": "C114 2.05, C106 2.05, C112 2.05, C110 2.05, C108 2.05, C116 2.05", "C106": "O107 1.14, Mo105 2.05", "O107": "C106 1.14"}, "bader_charges_e": {"Mo105": 1.45, "C106": 0.93, "O107": -1.18}, "homo_lumo_gap_eV": {"r²SCAN+rVV10": 3.91}}, "the bound molecule": {"bonded_neighbours_Å": {"Ti81": "C106 2.12, N98 2.15, N102 2.15, N94 2.18, N103 2.18, N68 2.22", "Ti89": "N101 2.08, N97 2.09, N76 2.09, N102 2.19, N98 2.19, O107 2.11, C106 2.60", "Mo105": "C108 1.97, C112 2.01, C110 2.01, C116 2.04, C114 2.10, C106 2.24", "C106": "O107 1.24, Ti81 2.12, Ti89 2.60, Mo105 2.24", "O107": "C106 1.24, Ti89 2.11"}, "bader_charges_e": {"Ti81": 1.84, "Ti89": 1.93, "Mo105": 1.45, "C106": 0.41, "O107": -1.25, "sum over the atoms from the gas": -1.31}, "work_function_eV": 3.82, "dipole_e_Å": -0.83}}, "vibrations": {"method": "r²SCAN+rVV10, harmonic, with imaginary wavenumbers written as negative", "moving_atoms": "C6MoO6", "zero_point_energy_less_the_reactants_eV": -0.01, "wavenumbers_per_cm": [2102, 2044, 1895, 1834, 1820, 1451, 614, 599, 594, 543, 505, 501, 501, 493, 484, 456, 449, 408, 401, 396, 378, 374, 364, 353, 294, 208, 164, 135, 134, 123, 117, 102, 89, 79, 77, 65, 44, 42, 34]}, "positions_Å": "N68 8.28 12.43 10.28; N76 6.63 9.95 10.25; Ti80 10.80 10.76 12.30; Ti81 8.26 12.38 12.50; Ti82 9.95 14.92 12.29; Ti89 6.60 9.90 12.34; Ti90 5.78 14.12 12.30; N94 10.38 12.84 12.36; N97 4.55 9.53 12.38; N98 6.15 12.04 12.29; N101 7.04 7.86 12.38; N102 8.75 10.30 12.29; N103 7.86 14.52 12.36; Mo105 8.42 12.63 15.90; C106 7.58 11.37 14.24; O107 6.90 10.35 14.38; C108 9.39 14.08 14.99; O109 9.99 14.99 14.55; C110 9.97 11.46 15.35; O111 10.76 10.85 14.75; C112 6.75 13.61 15.35; O113 5.88 14.11 14.74; C114 7.44 11.18 17.05; O115 6.91 10.38 17.67; C116 8.99 13.48 17.65; O117 9.31 13.96 18.65"}, "reactions": [{"sort": "scission of its Mo–CO bond", "equation": "Mo(CO)₆ → Mo(CO)₅* + CO* (path 1 of 2)", "outcome": "DFT joined no sound path from the reactants to the product. A proposed top converged to a saddle, which wasn't followed down. The product has a lower form, which a learned potential found and DFT relaxed, and the way to it wasn't calculated. The reaction energy is that form's.", "doubts": ["Some of these results are doubtful; see the notes after them."], "values": [{"quantity": "barrier, from the bound molecule to the highest saddle", "eV": {"r²SCAN+rVV10": 0.57, "optB88-vdW": 0.51, "rev-vdW-DF2": 0.53, "RPBE": 0.46}, "agreement": "The slab's 3 methods with dispersion span 0.06 eV, or 11% of r²SCAN+rVV10's value."}, {"quantity": "energy of the highest saddle, from the reactants apart", "eV": {"r²SCAN+rVV10": -1.09, "optB88-vdW": -0.82, "rev-vdW-DF2": -0.57, "RPBE": 1.27}, "agreement": "The slab's 3 methods with dispersion agree on the sign, and span 0.52 eV, or 48% of r²SCAN+rVV10's value. RPBE, without dispersion, has the opposite sign to r²SCAN+rVV10."}, {"quantity": "reaction energy with all the products on the surface, from the reactants apart", "eV": {"r²SCAN+rVV10": -2.49, "optB88-vdW": -2.11, "rev-vdW-DF2": -1.81, "RPBE": 0.32}, "agreement": "The slab's 3 methods with dispersion agree on the sign, and span 0.68 eV, or 27% of r²SCAN+rVV10's value. RPBE, without dispersion, has the opposite sign to r²SCAN+rVV10."}], "states": [{"state": "the saddle", "lengths_Å": {"Mo105–C108": 2.5, "C108–Ti82": 2.2}, "imaginary_wavenumber_per_cm": 164, "bonded_neighbours_Å": {"Ti82": "N104 2.11, N95 2.11, N69 2.15, N94 2.15, N103 2.15, C108 2.20", "Mo105": "C106 1.98, C114 1.99, C112 2.00, C110 2.00, C116 2.08, C108 2.50, Ti81 3.42", "C108": "O109 1.19, Ti82 2.20, Mo105 2.50"}, "bader_charges_e": {"Ti82": 1.88, "Mo105": 1.4, "C108": 0.62}, "work_function_eV": 4.09, "dipole_e_Å": -1.0}, {"state": "the settled product", "bonded_neighbours_Å": {"Ti90": "N77 2.11, N98 2.12, N100 2.13, N99 2.14, N103 2.14, C108 2.18", "N100": "Ti65 2.08, Ti88 2.10, Ti90 2.13, Ti91 2.13, Ti87 2.13", "Mo105": "C106 1.98, C112 1.98, C116 1.98, C110 1.98, C114 2.04, Ti88 3.20", "C108": "O109 1.13, Ti90 2.18"}, "bader_charges_e": {"Ti90": 1.84, "N100": -1.7, "Mo105": 1.28, "C108": 1.0}, "work_function_eV": 4.55, "dipole_e_Å": -1.3}], "vibrations_at_its_top": {"method": "r²SCAN+rVV10, harmonic, with imaginary wavenumbers written as negative", "moving_atoms": "C6MoO6Ti", "zero_point_energy_less_the_reactants_eV": -0.05, "wavenumbers_per_cm": [2093, 2039, 1844, 1789, 1782, 1691, 612, 600, 593, 532, 516, 513, 485, 476, 453, 453, 431, 405, 403, 386, 374, 359, 316, 257, 241, 225, 217, 198, 168, 162, 141, 120, 105, 92, 79, 72, 63, 52, 45, 44, 27, -168]}, "positions_Å": {"the saddle": "N69 9.94 4.14 10.26; Ti80 10.79 -0.01 12.31; Ti81 8.28 1.65 12.31; Ti82 9.96 4.16 12.41; Ti89 6.62 -0.84 12.30; Ti90 5.79 3.33 12.31; N94 10.37 2.05 12.33; N95 12.03 4.56 12.37; N103 7.85 3.74 12.33; N104 9.52 6.23 12.37; Mo105 8.42 1.86 15.72; C106 7.44 0.39 14.81; O107 6.81 -0.56 14.53; C108 9.64 3.69 14.54; O109 10.24 4.59 15.03; C110 10.02 0.79 15.18; O111 10.82 0.11 14.65; C112 6.81 2.93 15.18; O113 5.88 3.40 14.64; C114 7.74 0.85 17.29; O115 7.33 0.25 18.18; C116 9.24 3.10 17.17; O117 9.68 3.77 17.98", "the settled product": "N69 9.94 4.14 10.24; Ti82 9.94 4.14 12.23; Ti84 2.47 9.12 12.32; Ti87 14.06 4.96 12.33; Ti88 4.97 7.45 12.41; Ti89 6.64 9.96 12.32; Ti90 5.80 3.30 12.33; Ti91 7.48 5.79 12.33; N94 10.36 2.07 12.38; N95 12.00 4.55 12.36; N103 7.90 3.72 12.36; N104 9.54 6.22 12.36; Mo105 4.97 7.47 15.61; C106 6.56 6.43 15.07; O107 7.45 5.86 14.54; C108 5.82 3.19 14.51; O109 5.84 3.08 15.64; C110 6.02 9.06 15.07; O111 6.61 9.94 14.54; C112 3.90 5.90 15.07; O113 3.30 5.03 14.54; C114 4.97 7.46 17.65; O115 4.98 7.46 18.80; C116 3.38 8.53 15.07; O117 2.50 9.11 14.53"}, "notes_on_the_results": {"doubts": ["Its saddle is DFT's version of a proposed path's top, and wasn't joined to the reactants and the product, so a higher one may lie on the way."]}}, {"sort": "scission of its Mo–CO bond", "equation": "Mo(CO)₆ → Mo(CO)₅* + CO* (path 2 of 2)", "reacting_bonds": {"where_the_path's_search_began": "with only the ligand brought to a Ti atom bonded to five N", "bonds_to_break": ["Mo105–C106"], "pairs_that_the_search_drew_together": ["C106–Ti79"]}, "outcome": "One saddle was found on the path. The product has a lower form, which a learned potential found and DFT relaxed, and the way to it wasn't calculated. The reaction energy is that form's.", "doubts": ["Some of these results are doubtful; see the notes after them."], "values": [{"quantity": "barrier, from the bound molecule to the highest saddle", "eV": {"r²SCAN+rVV10": 1.2, "optB88-vdW": 1.19, "rev-vdW-DF2": 1.23, "RPBE": 1.2}, "agreement": "The slab's 3 methods with dispersion span 0.04 eV, or 3% of r²SCAN+rVV10's value."}, {"quantity": "energy of the highest saddle, from the reactants apart", "eV": {"r²SCAN+rVV10": -0.45, "optB88-vdW": -0.14, "rev-vdW-DF2": 0.14, "RPBE": 2.0}, "agreement": "The slab's 3 methods with dispersion disagree on the sign, and span 0.59 eV, or 131% of r²SCAN+rVV10's value. RPBE, without dispersion, has the opposite sign to r²SCAN+rVV10."}, {"quantity": "reaction energy with all the products on the surface, from the reactants apart", "eV": {"r²SCAN+rVV10": -2.49, "optB88-vdW": -2.11, "rev-vdW-DF2": -1.81, "RPBE": 0.32}, "agreement": "The slab's 3 methods with dispersion agree on the sign, and span 0.68 eV, or 27% of r²SCAN+rVV10's value. RPBE, without dispersion, has the opposite sign to r²SCAN+rVV10."}], "states": [{"state": "the saddle", "is": "a saddle", "energy_eV": -0.45, "lengths_Å": {"Mo105–C106": 3.56, "C106–Ti79": 2.97}, "imaginary_wavenumber_per_cm": 42, "bonded_neighbours_Å": {"Ti79": "N66 2.01, N104 2.09, N92 2.10, N102 2.11, N101 2.12", "Mo105": "C116 1.88, C112 1.96, C114 2.05, C108 2.06, C110 2.09", "C106": "O107 1.14"}, "bader_charges_e": {"Ti79": 1.87, "Mo105": 1.34, "C106": 1.11, "sum over the atoms from the gas": -1.71}, "work_function_eV": 4.38, "dipole_e_Å": -1.18, "other_bonds_since_the_reactants": "Ti82–C108, Ti82–O109, Ti83–C108, Ti84–O113 and Ti87–O117 formed, and N70–Ti83 parted"}, {"state": "the settled product", "bonded_neighbours_Å": {"Ti79": "N66 2.07, N102 2.10, N101 2.12, N92 2.12, N104 2.13, O115 2.21", "Mo105": "C114 1.98, C108 1.98, C112 1.98, C116 1.98, C110 2.04, Ti83 3.20", "C106": "O107 1.13, Ti91 2.18"}, "bader_charges_e": {"Ti79": 1.92, "Mo105": 1.28, "C106": 1.0}, "work_function_eV": 4.55, "dipole_e_Å": -1.3}], "notes_on_the_results": {"doubts": ["At the saddle none of the step's own bonds is clearly forming or breaking: each is either well beyond a bond's length or little changed by the unstable mode, in which C106 moves most. So it's either a very loose saddle or that of another motion on the way, such as a group's turning. Values that rest on it are this path's, and a better path may lie lower."]}}], "other_sorts_that_were_searched": [{"sort": "a reaction in which its C bonds to the face's N", "equation": "Mo(CO)₆ → MoC₆O₆*, with new covalent bonds", "outcome": "DFT followed it, but its top, its product or its rate was unsound, so its values are left out. As calculated it wasn't clearly faster than those that are given, though it might be."}], "rates": {"about": "Rates are by transition-state theory, from each named method's energies on r²SCAN+rVV10's structures, with a value for each temperature. The spread is the range of the methods' logarithms. rev-vdW-DF2 and optB88-vdW are close kin, so their agreement shows little. Gases are ideal, with their translation, rigid rotation, symmetry number and spin. Calculated vibrations are r²SCAN+rVV10's harmonic ones, of the whole molecule and of the surface's light atoms that it engages. A small imaginary one counts as real, and any under 50 cm⁻¹ is raised to that. Estimated vibrations come from a rule of ours, which turns a gas's rigid motions into soft vibrations and is fitted to calculated ones, so their prefactors are only typical ones. On 919 calculated states, most of them outside that fit, it misses the free energy's thermal part by 12% on average (about 13-fold in a rate at 280 °C), and by far more with bulky ligands, so it's shifted to match a like calculated state where there is one. Every site is taken to cover 0.2 nm², to match the calculated one, to ignore its neighbours and to trap each molecule that strikes it while it's empty. Desorption follows from that by detailed balance. “At once” marks a constant over kT/h, about 10¹³ s⁻¹, where this theory fails and no spread is given. A reaction's rate is how fast an unreacted site is converted for good, if that were its only reaction. A product can fall back until its by-product leaves, or until a further step uses it up, which is assumed to take a second. Only the time that a site spends unreacted is counted, so a rate can exceed that step's. The rate includes the wait for a molecule, so it can't exceed the collisions, and methods that all reach that limit may still differ on the barrier. Tunnelling, other conformers and a weakly bound molecule's free gliding are left out, so the spread isn't the whole error. These are single steps on an ideal face, and not rates of growth.", "celsius": [150, 250, 350, 450], "gas_pressure_Pa": 10, "log10_collisions_with_a_site_per_second": [4.2, 4.2, 4.1, 4.1], "the_whole_molecule": {"vibrations": "calculated", "entropy_of_adsorption_J_per_mol_K_at_250_C_and_1_bar": -222, "desorption": {"log10_prefactor_per_second_at_250_C": 19.5, "arrhenius_activation_energy_eV_at_250_C": {"r²SCAN+rVV10": 1.61, "rev-vdW-DF2": 1.05, "optB88-vdW": 1.29}, "log10_rate_constant_per_second": {"r²SCAN+rVV10": [0.3, 4.0, 6.5, 8.3], "rev-vdW-DF2": [7.0, 9.4, 11.0, 12.1], "optB88-vdW": [4.2, 7.2, 9.1, 10.5], "spread": [6.7, 5.4, 4.5, 3.8]}}, "log10_share_of_sites_taken_if_it_did_not_react": {"r²SCAN+rVV10": [0.0, -0.2, -2.4, -4.2], "rev-vdW-DF2": [-2.8, -5.2, -6.9, -8.1], "optB88-vdW": [-0.3, -3.0, -5.0, -6.4], "spread": [2.8, 5.0, 4.5, 3.9]}}, "reactions": [{"equation": "Mo(CO)₆ → Mo(CO)₅* + CO* (path 1 of 2)", "note": "By r²SCAN+rVV10 at 450 °C its product mostly falls back, so its rate rests on the assumed further step, and would be higher if that is quicker, as when its parts move apart on the metal or one of them desorbs.", "vibrations": "calculated", "over_its_transition_state_from_the_bound_molecule": {"log10_prefactor_per_second_at_250_C": 13.7, "arrhenius_activation_energy_eV_at_250_C": {"r²SCAN+rVV10": 0.57, "rev-vdW-DF2": 0.52, "optB88-vdW": 0.51}, "log10_rate_constant_per_second": {"r²SCAN+rVV10": [7.0, 8.3, 9.1, 9.8], "rev-vdW-DF2": [7.5, 8.7, 9.5, 10.1], "optB88-vdW": [7.7, 8.8, 9.6, 10.2], "spread": [0.7, 0.5, 0.5, 0.4]}}, "log10_reverse_rate_constant_per_second": {"r²SCAN+rVV10": [-2.8, 0.4, 2.6, 4.1], "rev-vdW-DF2": [-0.8, 2.0, 3.9, 5.3], "optB88-vdW": [-1.4, 1.5, 3.5, 4.9], "spread": [2.0, 1.6, 1.3, 1.2]}}, {"equation": "Mo(CO)₆ → Mo(CO)₅* + CO* (path 2 of 2)", "vibrations": "calculated and estimated", "over_its_transition_state_from_the_bound_molecule": {"log10_prefactor_per_second_at_250_C": 13.7, "log10_rate_constant_per_second": {"r²SCAN+rVV10": [-0.5, 2.2, 4.0, 5.4], "rev-vdW-DF2": [-0.9, 1.9, 3.8, 5.2], "optB88-vdW": [-0.4, 2.3, 4.1, 5.4], "spread": [0.5, 0.4, 0.3, 0.2]}}}]}, "run_times": ["placing of the adsorbate's starts, by geometry alone: 2 s on 4 vCPUs (AMD EPYC).", "relaxations with a learned potential, and not DFT, 2 runs (117 atoms): 2 to 41 s each on one shared H100.", "anneals by molecular dynamics, and relaxations with a learned potential, and not DFT, 4 runs (117 atoms): 39 to 64 s each on one shared H100.", "search for poses with the learned potential PET-MAD-S 1.6.0 and D3 (117 atoms): 1,386 s on 16 vCPUs (AMD EPYC).", "r²SCAN+rVV10 relaxation, with the learned potential PET-MAD choosing the steps, 10 runs (104 to 117 atoms): 157 to 3,018 s each on 16 vCPUs (AMD EPYC, Intel Xeon).", "r²SCAN+rVV10 single point, with a search for lower electronic states, 16 runs (104 to 117 atoms): 621 to 2,692 s each on 16 vCPUs (AMD EPYC, Intel Xeon).", "r²SCAN+rVV10 relaxation of a molecule in the DFT code, with the learned potential PET-MAD choosing the steps (13 atoms): 85 s on 8 vCPUs (AMD EPYC).", "r²SCAN+rVV10 single point of a molecule in the DFT code, with a search for lower electronic states (13 atoms): 46 s on 8 vCPUs (AMD EPYC).", "search for the step's paths with the learned potential PET-MAD and D3(BJ) (117 atoms): 4,205 s on 16 vCPUs (AMD EPYC).", "r²SCAN+rVV10 search for saddles and their ends in the DFT code, with the learned potential PET-MAD choosing the steps, 2 runs (117 atoms): 35,547 to 54,067 s each on 16 vCPUs (AMD EPYC, Intel Xeon).", "rev-vdW-DF2 single point, with a search for lower electronic states, 6 runs (104 to 117 atoms): 332 to 728 s each on 16 vCPUs (AMD EPYC, Intel Xeon).", "optB88-vdW single point, with a search for lower electronic states, 6 runs (104 to 117 atoms): 354 to 2,249 s each on 16 vCPUs (AMD EPYC, Intel Xeon).", "RPBE single point, with a search for lower electronic states, 6 runs (104 to 117 atoms): 362 to 1,838 s each on 16 vCPUs (AMD EPYC, Intel Xeon).", "rev-vdW-DF2 single point of a molecule in the DFT code, with a search for lower electronic states (13 atoms): 25 s on 8 vCPUs (AMD EPYC).", "optB88-vdW single point of a molecule in the DFT code, with a search for lower electronic states (13 atoms): 25 s on 8 vCPUs (AMD EPYC).", "RPBE single point of a molecule in the DFT code, with a search for lower electronic states (13 atoms): 19 s on 8 vCPUs (AMD EPYC).", "rev-vdW-DF2 single points on 3 structures in the DFT code, with a search for lower electronic states (117 atoms): 1,912 s on 16 vCPUs (AMD EPYC).", "optB88-vdW single points on 3 structures in the DFT code, with a search for lower electronic states (117 atoms): 1,824 s on 16 vCPUs (AMD EPYC).", "RPBE single points on 3 structures in the DFT code, with a search for lower electronic states (117 atoms): 1,786 s on 16 vCPUs (AMD EPYC).", "search for the lowest product with the learned potential PET-MAD and D3(BJ) (117 atoms): 377 s on 16 vCPUs (AMD EPYC).", "r²SCAN+rVV10 search near a path's top in the DFT code, with the learned potential PET-MAD choosing the steps, 2 runs (117 atoms): 889 to 1,434 s each on 16 vCPUs (AMD EPYC, Intel Xeon).", "r²SCAN+rVV10 search for saddles and their ends in the DFT code, with the learned potential PET-MAD choosing the steps (117 atoms): 18,667 s on 32 vCPUs (Intel Xeon).", "rev-vdW-DF2 single points on 4 structures in the DFT code, with a search for lower electronic states (117 atoms): 2,673 s on 16 vCPUs (AMD EPYC).", "optB88-vdW single points on 4 structures in the DFT code, with a search for lower electronic states (117 atoms): 1,624 s on 16 vCPUs (AMD EPYC).", "RPBE single points on 4 structures in the DFT code, with a search for lower electronic states (117 atoms): 4,836 s on 16 vCPUs (Intel Xeon).", "r²SCAN+rVV10 force constants by finite differences in the DFT code, 6 runs (104 to 117 atoms): 401 to 13,485 s each on 16 vCPUs (AMD EPYC, Intel Xeon).", "r²SCAN+rVV10 force constants by finite differences in the DFT code (13 atoms): 432 s on 8 vCPUs (AMD EPYC)."]}